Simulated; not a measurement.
{"fragment": "NiCl", "formula": "NiCl", "covered_by": "I*, 7 in the cell, or 6.1 a nm²", "face": "NiSi₂(111)", "about": "Part of a network of reactions for the thermal atomic layer deposition of NiSi2 on itself. The slab was cut from the crystal at rev-vdW-DF2's lattice (a = 5.437 Å), and is 10.9 Å thick, with its lowest 50% of atoms held and Si outermost. In rev-vdW-DF2 it had the lowest surface energy of 18 endings of 9 low-index faces that aren't polar, each in its smallest cell, at chemical potentials midway between those of the film's equilibria with its two neighbouring solids. In rev-vdW-DF2's tests of this slab with Cl, CO and an adatom, a finer k-mesh than the energies' moved an energy of adsorption by up to 0.02 eV (2.5%), a wider cell (where the site was the same) by 0.009 eV (1.1%), and more held layers by 0.01 eV (1.2%), where the percentages are of those energies' mean size.", "method": "Plane-wave PAW DFT in our DFT code. rev-vdW-DF2 made the structures and vibrations, from starts that learned potentials proposed, and r²SCAN+rVV10, optB88-vdW and RPBE are single points on those structures. optB88-vdW is close kin to rev-vdW-DF2, so their agreement shows little. RPBE has no dispersion, so it binds large fragments too weakly, to the slab and to each other. A star marks what is adsorbed. Energies are electronic, with no zero-point energy unless they say so. PET-MAD ran with D3 dispersion. The slab is Ni36Si72, with its lowest 54 atoms held, in a cell of 1.15 nm² by 27.5 Å, with a dipole correction. Its k-mesh is 2×2 shifted for structures and 3×3 shifted for energies, which are extrapolated from a Gaussian smearing of 0.2 eV. Each energy had a search for lower electronic states. rev-vdW-DF2's also tested for a magnet, and the other methods have spin only where it found one. In a bond or a structure the slab's atoms are marked (s) and the layer's (l), and z is from the slab's highest atom under the layer alone. Atoms count as bonded within 1.22 times the sum of their covalent radii plus 0.1 Å, and hollows of different stacking aren't told apart. Wavenumbers are with the slab held still, so by the reduced mass the stretch of a bond to one of its atoms is too low, by up to about half where that atom is much the lighter. The layer is held still too, so the stretch of a heavy atom's bond to one of its light atoms can be several times too low. The layer's copies are spectators, and whatever the equation names is added to them. Every structure has that same count, which stay whole on the slab but are arranged anew, and its energy is taken against the layer alone, as its own search arranged it, which needn't be the lowest way. What is added can squeeze the spectators into the rest of a small cell, which can cost more than on a wide face at this coverage. Only a metal atom that is added, bare or in a complex, may bond to spectators, and not if one of its ligands is their like. Any other bond to one counts as another species, and so as another step. Whether such a layer would form, or last at a process's temperature, isn't tested here.", "the_layer_alone_in_rev-vdW-DF2": {"copies_by_their_bonds": {"I to 1 Si": 7}}, "known_errors": ["Against 9 binding energies of H, O and small molecules on Ru, Rh and Ir, derived from measurements, the mean absolute error was 0.33 eV (29% of the mean size) in rev-vdW-DF2, 0.49 (43%) in r²SCAN+rVV10, 0.33 (29%) in optB88-vdW and 0.29 (25%) in RPBE. In rev-vdW-DF2, all of them were too strong. RPBE's error is mostly that of NH₃ and two alkanes, which it binds too weakly or not at all. In rev-vdW-DF2, 7 differences between them of over 0.2 eV (0.61 on average) were 25% off, and 100% had the right sign. So rev-vdW-DF2 missed our pass mark (0.2 eV and 25%, with differences under 50% off and 85% right in sign). Trends between faces are barely tested. No measured case had a halogen, a precursor or a large ligand, or was on Mo or a compound.", "In all 26 whole reactions that were checked against tabulated enthalpies (of metal halides, carbonyls and RuO₄), all four methods put the way from the gaseous precursor to the film too far uphill, by a mean 1.6 to 1.9 eV a molecule (47% to 57% of the mean size). Their spread doesn't show this error, and how it's shared among the steps is unknown.", "That check is of clean faces. Among spectators only two values were checked, water's binding among O on Ru and CO's barrier to burning among O on Rh (with 0.44 of a layer, against the measured 0.5), and the mean absolute error was 0.18 eV (20% of the mean size) in rev-vdW-DF2, 0.33 (37%) in r²SCAN+rVV10, 0.18 (21%) in optB88-vdW and 0.27 (30%) in RPBE. These are too few for a pass.", "A lower arrangement may exist. A fragment that is no step's reactant has seldom had such a start.", "Of 161 random states and tops on covered faces, a search twice as long from another seed found one lower by over 0.1 eV for 29 (18%), by 1.12 eV at most, and only a higher one for 25. It found one for 1 of the 2 that had none.", "In 14 random cases with no spin in the narrower cells, VASP's r²SCAN+rVV10 gave the saddles' heights over their two ends within 0.008 eV of this program's on average (1.0% of their mean size), and 0.04 eV at worst."], "search": "The learned potential PET-MAD relaxed 65 starts, and then 32 changes to the lowest. Some were set aside, as it broke up (37 starts). Another learned potential relaxed the lowest again. DFT relaxed 4 of the proposed structures.", "reaction": "Ni(solid) + HCl(g) → NiCl* + 0.5 H2(g)", "its_energy_eV": {"covered": {"rev-vdW-DF2": -0.84, "r²SCAN+rVV10": -0.87, "optB88-vdW": -0.88, "RPBE": -0.32, "range": "0.56 eV, 77% of their mean size (0.04 eV without RPBE)", "signs": "agree"}, "clean": {"rev-vdW-DF2": -1.35, "r²SCAN+rVV10": -1.41, "optB88-vdW": -1.36, "RPBE": -1.15}}, "rise_from_the_clean_face_eV": {"rev-vdW-DF2": 0.51, "r²SCAN+rVV10": 0.55, "optB88-vdW": 0.48, "RPBE": 0.83, "range": "0.35 eV, 59% of their mean size (0.07 eV without RPBE)", "signs": "agree"}, "in_rev-vdW-DF2": {"bonded": "Ni to 1 Ni and 2 Si; Cl to 1 Si; Ni to a spectator's I (×2)", "bonded_on_the_clean_face": "Ni to 3 Ni and 4 Si; Cl to 1 Si", "bonds_to_the_slab_Å": {"Ni1–Si(s)": [2.27, 2.5], "Ni1–Ni(s)": [2.52], "Cl2–Si(s)": [2.15]}, "own_bonds_Å": {"Ni1–Cl2": 2.45}, "bader_charge_e": -0.58, "bader_charges_e": {"Ni1": 0.1, "Cl2": -0.68}, "work_function_eV": {"the_layer_alone": 5.1, "with_it": 5.0}, "to_the_nearest_spectators_Å": ["Ni1–I(l) 2.54", "Ni1–I(l) 2.64", "Cl2–I(l) 3.61"], "structure_Å": "Ni1 0.00 0.00 1.43; Cl2 1.24 -2.01 2.08; Ni(s) -0.70 -0.58 -0.92; Si(s) 1.21 -1.63 -0.03; Si(s) -0.70 1.63 0.01; I(l) 1.87 1.41 2.41; I(l) -2.20 -1.07 2.43; I(l) -0.81 -4.95 2.47"}, "doubts": ["Some of these results are doubtful; see the notes after them."], "notes_on_the_results": {"doubts": ["In rev-vdW-DF2 1 of 4 starts of NiCl* didn't stay as they were. The lowest of those became Ni* + Cl*, 0.10 eV above the given state, which may be short-lived."]}, "run_times": ["a search for a fragment's layers with the learned potential PET-MAD (119 atoms): 1,634 s on 16 vCPUs (AMD EPYC).", "anneals by molecular dynamics, and relaxations with a learned potential, and not DFT (115 atoms): 102 s on one shared H100.", "relaxations with a learned potential, and not DFT, 2 runs (115 to 117 atoms): 1 s each on one shared H100.", "rev-vdW-DF2 relaxation of a slab in our DFT code, 8 runs (115 to 117 atoms): 81 to 643 s each on 16 vCPUs (AMD EPYC, Intel Xeon).", "rev-vdW-DF2 single point on a slab in our DFT code, with a search for lower electronic states, 3 runs (115 to 117 atoms): 27 to 395 s each on 16 vCPUs (AMD EPYC).", "a search for a fragment's poses with the learned potential PET-MAD (110 atoms): 280 s on 16 vCPUs (AMD EPYC).", "a search for a fragment's poses among spectators with the learned potential PET-MAD (117 atoms): 466 s on 16 vCPUs (AMD EPYC).", "r²SCAN+rVV10 single point on a slab in our DFT code, with a search for lower electronic states, 2 runs (115 to 117 atoms): 217 to 553 s each on 16 vCPUs (AMD EPYC, Intel Xeon).", "optB88-vdW single point on a slab in our DFT code, with a search for lower electronic states, 2 runs (115 to 117 atoms): 91 to 169 s each on 16 vCPUs (AMD EPYC, Intel Xeon).", "RPBE single point on a slab in our DFT code, with a search for lower electronic states, 2 runs (115 to 117 atoms): 80 to 193 s each on 16 vCPUs (AMD EPYC, Intel Xeon).", "rev-vdW-DF2 force constants of an adsorbate by finite differences in our DFT code (117 atoms): 650 s on 16 vCPUs (Intel Xeon)."]}